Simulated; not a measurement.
{"formula": "Ti3Ru4Ge", "space_group": "Pmmm", "property": "pair of antisites", "of": {"defect": "Ge and Ti on each other's sites", "charge": 0}, "method": {"name": "r²SCAN supercell, relaxed in a fixed cell", "program": "dft", "known_error": "It wasn't checked against measurement; in our tests larger cells changed it by up to 0.52 eV, and may change it by more where the two atoms aren't neighbours or leave their sites."}, "notes": ["Two nearby atoms of unlike elements, from among Ge, Ru and Ti, were exchanged in a supercell of 64 atoms that repeats every 10.5 Å, and all atoms were relaxed in the fixed cell.", "An element's sites are numbered in the order in which the structure lists them."], "structure": {"cell": {"a": 3.072, "b": 4.281, "c": 8.603}, "sites": [["Ti", "1a", 0, 0, 0], ["Ti", "2r", 0, 0.5, 0.2546], ["Ru", "1f", 0.5, 0.5, 0], ["Ru", "1h", 0.5, 0.5, 0.5], ["Ru", "2s", 0.5, 0, 0.2517], ["Ge", "1c", 0, 0, 0.5]], "relaxed_in": "r²SCAN", "starting_structure": "a calculated one from the Alexandria database"}, "values": {"energy_to_exchange_two_nearby_atoms_eV": -0.63}, "ground_state": {"method": "r²SCAN", "program": "dft", "energy_above_hull_meV_per_atom": 47, "magnetic_order": "none"}, "notes_on_the_results": {"notes": ["The cheapest pair is Ge–Ti1 (4.30 Å), whose exchange takes −0.63 eV. Since that is below zero, the crystal is lower with some atoms exchanged than in this order.", "The mean distance to the atoms that were nearest to each site goes from 2.63 to 2.64 Å with Ti on Ge's site (8 Ru) and from 2.64 to 2.65 Å with Ge on Ti1's site (8 Ru).", "A learned potential (PET-OMat) gave DFT its first guesses, and found no other low minimum by pushing the atoms around this pair, leaving aside any in which it goes back. Also relaxed: Ge–Ti2 (3.01 Å), 0.23 eV higher. That comparison is only on the relaxation's coarser k-points. Further pairs were relaxed only with that potential, which puts Ge–Ru3 (2.63 Å), Ru3–Ti1 (2.66 Å), Ge–Ru1 (5.04 Å) and 6 more higher, though it can misrank them."]}, "run_times": {"this_property": ["The learned potential PET-OMat, relaxations of a supercell with an antisite pair (64 atoms, 11 defect positions): 33 s on 16 vCPUs (AMD EPYC).", "r²SCAN relaxation in a fixed cell, 3 runs (64 atoms, 3×3×3 k-mesh): from 43 s (4 steps) to 1.7 min (3 steps) on 16 vCPUs, summing to 3.3 min.", "r²SCAN single point, 6 runs: from 11 s (8 atoms, 1,536 k-points) to 2.6 min (64 atoms, 192 k-points) on 16 vCPUs (AMD EPYC), summing to 8.7 min.", "r²SCAN single point (8 atoms, 216 k-points): 6 s on 4 vCPUs (AMD EPYC).", "Together these used 3.3 vCPU-hours.", "Its runs, timed or not, include those on the perfect crystal."]}}